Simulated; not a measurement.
{"formula": "HgCdI2", "space_group": "R3m", "property": "refractive index and optical absorption", "method": {"name": "r²SCAN+rVV10 by independent particles, moved to HSE06's gap, without excitons, local fields, phonons or spin–orbit coupling", "program": "dft", "known_error": "In our tests on 54 crystals with direct gaps over 1.2 eV, it missed the refractive index measured below the gap by 3% on average, while Abbe numbers were about a quarter too high, and absorption near the edge was often only half the measured."}, "notes": ["The onsets share the error of HSE06's gap. In our tests on 150 semiconductors to which it gave 1 to 4 eV, HSE06 missed the measured gap by 0.3 eV on average, and was up to about 1 eV too narrow in ionic ones.", "Coordinates of k are in the reciprocal axes of the conventional cell.", "The remaining notes are on the crystal's structure and ground state.", "The gap of a halide in r²SCAN+rVV10 is typically 25 to 35% too narrow, by our tests."], "caution": "The crystal's structure or ground state is in some doubt; see the notes after the results.", "values": {"refractive_index_at_long_wavelengths": 2.35, "electronic_permittivity": 5.53, "refractive_index_at_589_nm": 2.54, "refractive_index_at_589_nm_by_polarisation": {"across c": 2.49, "along c": 2.64}, "birefringence_at_long_wavelengths": 0.079, "birefringence_at_589_nm": 0.152, "abbe_number": null, "onset_of_direct_absorption_at_1_per_μm_eV": 2.66, "onset_above_band_gap_eV": 0.17, "onset_of_direct_absorption_at_10_per_μm_eV": 3.1, "direct_absorption_at_589_nm_per_μm": 0, "efficiency_of_an_ideal_solar_cell_0.5_μm_thick_by_direct_absorption_percent": 8.9}, "structure": {"cell": {"a": 4.197, "c": 28.6}, "sites": [["Hg", "3a", 0, 0, 0], ["Cd", "3a", 0, 0, 0.1671], ["I", "3a", 0, 0, 0.5615], ["I", "3a", 0, 0, 0.7728]], "relaxed_in": "r²SCAN+rVV10", "starting_structure": "a calculated one from the Alexandria database"}, "ground_state": {"method": "r²SCAN+rVV10", "program": "dft", "energy_above_hull_meV_per_atom": 87, "magnetic_order": "none"}, "notes_on_the_results": {"notes": ["Every transition is moved up by 0.33 eV, which makes the least direct gap 2.66 eV, as in HSE06. The band gap in HSE06 is 2.49 eV, and without phonons nothing is absorbed between the two.", "The transition across r²SCAN+rVV10's least direct gap, at the zone-boundary point k = (0, 0.5, 1), is allowed: its Kane energy 2|p|²/m is 1.66 eV, as a mean over polarisations (0.34 across c and 4.3 along c).", "The polarisations' onsets lie close together: their spread, from where one reaches 1 per μm to where all do, is 0.03 eV.", "Up to 10 eV, the mean ε₂, smoothed by 0.1 eV, has peaks of 3.4 at 3.3 eV, 8.5 at 4.8 eV, 9.1 at 5.6 eV and 5.1 at 8.0 eV.", "The mean index rises by 0.2390 from 656 to 486 nm, for an Abbe number of 6.5, which doesn't count, since the crystal absorbs at or near those wavelengths.", "Sunlight (AM1.5G) offers 6.3 mA/cm² above the band gap of 2.49 eV, of which a film 500 nm thick on a mirror, with no reflection at its front, absorbs 4.4 by direct transitions. With only the radiative loss of a perfect absorber with that gap, a film's efficiency would be 8.9%.", "The remaining notes are on the crystal's structure and ground state.", "The crystal's strongest bonds, judged by their lengths, formed layers before its relaxation, and now form a three-dimensional network."]}, "run_times": {"this_property": ["HSE06 single point with band energies (4 atoms, 100 k-points, bands at 5 k-points): 33 s on 16 vCPUs (Intel Xeon).", "r²SCAN+rVV10 single point with independent-particle optics (4 atoms, 121 k-points, 63 bands, k·p interpolation between the k-points): 39 s on 4 vCPUs (Intel Xeon).", "r²SCAN+rVV10 single point with independent-particle optics (4 atoms, 121 k-points, 1 k-point for the optics, 10 empty bands): 24 s on 4 vCPUs (Intel Xeon).", "Together these used 13 vCPU-minutes."]}}